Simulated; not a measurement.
{"formula": "La3ZnIn3", "space_group": "C2/m", "property": "relaxed structure and formation energy", "method": {"name": "r²SCAN", "program": "dft", "known_error": "On alloys and other crystals with few anions or none in our tests, it missed measured formation enthalpies by 0.05 eV per atom and volumes by 1.5% on average. Its competing phases and elements may have used any of our builds. Put on one zero, their energies agreed within 0.13 meV per atom in nine of ten, but about one magnetic run in fifty ended in another state."}, "notes": ["A learned potential took the relaxation's first steps, and DFT finished it. No distortion of lower symmetry was looked for, except any that an order of spins or orbitals brings, so the crystal may be unstable against one.", "The hull is built from a list of measured and predicted phases of these elements, in the same method. Most of those were relaxed by a learned potential and then loosely by DFT, which in a few left the potential's cell as it was.", "The states at the Fermi level are averaged over about 0.1 eV.", "A label such as La1 counts that element's sites, in the structure's order.", "The formation energy is relative to double hcp La, hcp Zn and tetragonal In.", "Our list of phases has no other structure of this formula, so none was compared."], "caution": "Some of these results are doubtful; see the notes after them.", "values": {"formation_energy_eV_per_atom": -0.604, "energy_above_hull_meV_per_atom": 31, "cohesive_energy_eV_per_atom": 3.53, "band_gap_eV": 0.0, "states_at_fermi_level_per_eV_per_atom": 0.56, "unenhanced_sommerfeld_coefficient_mJ_per_K2_per_mol_of_atoms": 1.33, "density_g_per_cm3": 6.59, "volume_Å3_per_atom": 29.76, "magnetic_order": "ferromagnetic", "kind_of_order_is_decided_in_this_method": false, "net_moment_μB_per_formula_unit": 0.42, "dimensions_of_bonding": 3, "is_polar": false, "nearest_neighbours_Å": {"Zn–In": 2.76, "In–In": 2.93, "La–In": 3.34}, "neighbours": {"La1": "7 In at 3.34 to 3.63 Å, 4 Zn (2 at 3.34, 1 at 3.43 and 1 at 3.52 Å) and 2 La at 4.01 and 4.05 Å", "La2": "7 In at 3.34 to 3.47 Å and 4 La (1 at 3.82, 1 at 3.93 and 2 at 4.14 Å)", "La3": "6 In at 3.37 to 3.44 Å, 2 Zn at 3.59 Å and 4 La (1 at 3.82, 1 at 4.01 and 2 at 4.14 Å)", "Zn": "4 In (1 at 2.76, 2 at 2.77 and 1 at 3.07 Å) and 6 La at 3.34 to 3.59 Å", "In1": "3 Zn (2 at 2.77 and 1 at 3.07 Å), 1 In at 3.00 Å and 6 La at 3.34 to 3.63 Å", "In2": "2 In at 2.93 and 2.99 Å (103° apart) and 7 La at 3.34 to 3.47 Å", "In3": "1 Zn at 2.76 Å, 1 In at 2.99 Å (Zn–In–In 111°) and 7 La at 3.36 to 3.44 Å"}, "lowest_mixture_of_other_formulas": [{"formula": "LaIn", "space_group": "I4/mmm", "share_of_atoms": 0.571, "formation_energy_eV_per_atom": -0.66, "structure_is_from": "our own calculations"}, {"formula": "LaZnIn", "space_group": "P6_3mc", "share_of_atoms": 0.429, "formation_energy_eV_per_atom": -0.6, "structure_is_from": "our own calculations"}], "energy_above_that_mixture_meV_per_atom": 31}, "structure": {"cell": {"a": 11.648, "b": 4.834, "c": 15.753, "beta": 110.02}, "sites": [["La", "4i", 0.0486, 0, 0.3884], ["La", "4i", 0.0921, 0, 0.9163], ["La", "4i", 0.2479, 0, 0.2252], ["Zn", "4i", 0.2507, 0, 0.6061], ["In", "4i", 0.3637, 0, 0.4564], ["In", "4i", 0.3828, 0, 0.9257], ["In", "4i", 0.4549, 0, 0.7605]], "relaxed_in": "r²SCAN", "before_relaxation": {"source": "a calculated one from the Alexandria database", "space_group": "C2/m", "cell": {"a": 11.626, "b": 4.855, "c": 15.658, "beta": 109.07}, "sites": [["La", "4i", 0.0506, 0, 0.3897], ["La", "4i", 0.0912, 0, 0.9148], ["La", "4i", 0.2467, 0, 0.2226], ["Zn", "4i", 0.2502, 0, 0.6072], ["In", "4i", 0.3644, 0, 0.4539], ["In", "4i", 0.3818, 0, 0.9275], ["In", "4i", 0.4566, 0, 0.7598]]}}, "notes_on_the_results": {"notes": ["The magnetic order is undecided, since the lowest states are too close to rank with confidence. DFT often gives a metal weak moments that the real one lacks, so this one's may not be real."]}, "run_times": {"relaxation_and_ground_state": ["The learned potential PET-MAD, first guess at the structure, which DFT may not use (14 atoms): 12 s on 4 vCPUs (AMD EPYC).", "r²SCAN single point (14 atoms, 25 k-points, spin-polarised): 29 s on 4 vCPUs (AMD EPYC).", "r²SCAN single point, 11 runs (14 atoms): from 7 s (108 k-points, light settings) to 79 s (108 k-points, spin-polarised, light settings) on 16 vCPUs (AMD EPYC), summing to 5.8 min.", "r²SCAN relaxation, 2 runs (14 atoms, 120 k-points, 7 steps): 27 s and 69 s (spin-polarised) on 16 vCPUs (AMD EPYC).", "r²SCAN single point with band energies (14 atoms, 240 k-points, bands at 168 k-points, spin-polarised): 96 s on 16 vCPUs (AMD EPYC).", "Together these used 2.4 vCPU-hours."]}}